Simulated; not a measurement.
{"formula": "Ti3Zn2O", "space_group": "P4_132", "property": "relaxed structure and formation energy", "method": {"name": "r²SCAN", "program": "dft", "known_error": "On alloys and other crystals with few anions or none in our tests, it missed measured formation enthalpies by 0.05 eV per atom and volumes by 1.5% on average. Its competing phases and elements may have used one too. Put on one zero, their energies agreed within 0.13 meV per atom in nine of ten, but about one magnetic run in fifty ended in another state."}, "notes": ["A learned potential took the relaxation's first steps, and DFT finished it. No distortion of lower symmetry was looked for, except any that an order of spins or orbitals brings, so the crystal may be unstable against one.", "The hull is built from a list of measured and predicted phases of these elements, in the same method. Most of those were relaxed by a learned potential and then loosely by DFT, which in a few left the potential's cell as it was.", "In our tests the cohesive energies of 22 transition metals missed by 0.4 eV per atom on average, and a compound carries its elements' errors in proportion.", "The states at the Fermi level are averaged over about 0.1 eV.", "The formation energy is relative to ω-Ti (lower in r²SCAN than its usual form), hcp Zn and O₂ molecules.", "Our list of phases has no other structure of this formula, so none was compared."], "caution": "Some of these results are doubtful; see the notes after them.", "structure": {"cell": {"a": 6.808}, "sites": [["Ti", "12d", 0.125, 0.2084, 0.4584], ["Zn", "8c", 0.0717, 0.0717, 0.0717], ["O", "4a", 0.375, 0.375, 0.375]], "relaxed_in": "r²SCAN", "before_relaxation": {"source": "a calculated one from the Alexandria database", "space_group": "P4_132", "cell": {"a": 6.853}, "sites": [["Ti", "12d", 0.125, 0.2105, 0.4605], ["Zn", "8c", 0.0716, 0.0716, 0.0716], ["O", "4a", 0.375, 0.375, 0.375]]}}, "values": {"formation_energy_eV_per_atom": -1.151, "energy_above_hull_meV_per_atom": 0, "cohesive_energy_eV_per_atom": 4.46, "band_gap_eV": 0.0, "states_at_fermi_level_per_eV_per_atom": 0.65, "unenhanced_sommerfeld_coefficient_mJ_per_K2_per_mol_of_atoms": 1.54, "density_g_per_cm3": 6.11, "volume_Å3_per_atom": 13.15, "magnetic_order": "ferromagnetic", "kind_of_order_is_decided_in_this_method": false, "net_moment_μB_per_formula_unit": 1.57, "dimensions_of_bonding": 3, "is_polar": false, "nearest_neighbours_Å": {"Ti–O": 2.12, "Zn–Zn": 2.51}, "neighbours": {"Ti": "2 O at 2.12 Å (158° apart), 6 Ti (2 at 2.78 and 4 at 2.89 Å) and 6 Zn (4 at 2.82 and 2 at 2.91 Å)", "Zn": "3 Zn at 2.51 Å and 9 Ti (6 at 2.82 and 3 at 2.91 Å)", "O": "6 Ti at 2.12 Å"}, "lowest_mixture_of_other_formulas": [{"formula": "Ti3Zn3O", "space_group": "Fd-3m", "share_of_atoms": 0.778, "formation_energy_eV_per_atom": -1.032, "structure_is_from": "Alexandria"}, {"formula": "Ti3O", "space_group": "Cmmm", "share_of_atoms": 0.222, "formation_energy_eV_per_atom": -1.531, "structure_is_from": "our own calculations"}], "energy_above_that_mixture_meV_per_atom": -8}, "notes_on_the_results": {"notes": ["The Ti₃O in the mixture lies 6 meV per atom below a measured form, which is in space group P-31c (COD 1529954).", "The relaxed crystal is itself among the listed phases, one from Alexandria.", "The magnetic order is undecided, since the lowest states are too close to rank with confidence. DFT often gives a metal weak moments that the real one lacks, so this one's may not be real."]}, "run_times": {"relaxation_and_ground_state": ["The learned potential PET-MAD, first guess at the structure, which DFT may not use (24 atoms): 11 s on 4 vCPUs (Intel Xeon).", "r²SCAN single point, 6 runs (24 atoms): from 18 s (5×5×5 k-mesh, light settings) to 98 s (432 k-points, spin-polarised) on 4 vCPUs (Intel Xeon), summing to 5.6 min.", "r²SCAN single point, 3 runs (spin-polarised): from 49 s (24 atoms, 5×5×5 k-mesh, light settings) to 4.2 min (48 atoms, 216 k-points) on 16 vCPUs (AMD EPYC), summing to 7.1 min.", "r²SCAN relaxation (24 atoms, 128 k-points, spin-polarised, 9 steps): 3.8 min on 4 vCPUs (Intel Xeon 6975P-C).", "r²SCAN relaxation (48 atoms, 64 k-points, spin-polarised, 4 steps): 5.3 min on 16 vCPUs (Intel Xeon).", "r²SCAN single point (24 atoms, 5×5×5 k-mesh, spin-polarised, light settings): 5.4 min on 32 vCPUs (AMD EPYC).", "r²SCAN single point, 3 runs (spin-polarised, light settings): from 17 s (24 atoms, 5×5×5 k-mesh) to 4.7 min (48 atoms, 64 k-points) on one H100 GPU, summing to 5.7 min.", "r²SCAN single point, 13 runs (24 atoms, 5×5×5 k-mesh, spin-polarised, light settings): 1.9 to 7.8 min each on 16 vCPUs, summing to 57 min.", "r²SCAN single point, 6 runs (24 atoms, 5×5×5 k-mesh, spin-polarised, light settings): 81 s to 35 min each on 4 vCPUs, summing to 92 min.", "r²SCAN single point, with its SCF unconverged, 6 runs (24 atoms, 5×5×5 k-mesh, spin-polarised, light settings): 9.7 to 29 min each on 4 vCPUs (Intel Xeon), summing to 99 min.", "r²SCAN relaxation (24 atoms, 128 k-points, spin-polarised, 6 steps): 14 min on 16 vCPUs (AMD EPYC).", "r²SCAN single point with band energies (24 atoms, 432 k-points, bands at 48 k-points, spin-polarised): 2.2 min on 4 vCPUs (Intel Xeon Gold 6455B).", "Together these used 39 vCPU-hours and 5.7 min of an H100."]}}